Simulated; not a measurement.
{"formula": "BCl3", "space_group": "P6_3/m", "property": "Bader charges", "method": {"name": "r²SCAN+rVV10, with Bader's analysis of the density", "program": "our DFT code", "known_error": "In our tests on over 100 crystals, our DFT code's and VASP's mean charges of an element differed by 0.01 e in the median, and by about 0.3 e at most, in perchlorates, where our DFT code's match a calculation with all the electrons."}, "notes": ["A Bader charge is not an oxidation state: in a salt it's usually smaller, and in an alloy it also counts how the atoms share the space.", "Our own script averages the atoms' charges, and gives any maximum of the density on a bond between two like atoms of a non-metal or metalloid to those atoms.", "The remaining notes are on the crystal's structure and ground state.", "In a crystal of molecules, the gap in r²SCAN+rVV10 was typically 35 to 45% narrower than by G₀W₀ in our tests."], "structure": {"cell": {"a": 6.003, "c": 6.356}, "sites": [["B", "2c", "1/3", "2/3", 0.25], ["Cl", "6h", 0.0523, 0.3686, 0.25]], "relaxed_in": "r²SCAN+rVV10", "starting_structure": "a measured one from the Crystallography Open Database"}, "values": {"mean_charges_e": {"B": 2.12, "Cl": -0.71}, "mean_basin_volumes_Å3": {"B": 3.1, "Cl": 31.9}}, "ground_state": {"method": "r²SCAN+rVV10", "program": "our DFT code", "energy_above_hull_meV_per_atom": 0, "magnetic_order": "none"}, "notes_on_the_results": {"notes": ["The remaining notes are on the crystal's structure and ground state.", "Its volume ends 5% smaller than in the measured structure from which it began. The calculation leaves out thermal and zero-point expansion."]}, "run_times": {"this_property": ["Our DFT code, r²SCAN+rVV10 single point with Bader charges (8 atoms, 6×6×6 k-mesh): 12 s on 4 vCPUs (AMD EPYC)."]}}